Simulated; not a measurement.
{"formula": "LuFe2O4", "space_group": "C2/m", "property": "relaxed structure and ground state", "method": {"name": "r²SCAN0", "program": "dft", "in_general": "The crystal is relaxed with density functional theory in a plane-wave PAW code, using r²SCAN0, a hybrid of r²SCAN with a quarter of exact exchange, with spin. DFT starts from a learned potential's guess (PET-MAD or PET-OMat) where that lies near the starting structure, and from the starting structure too where the guess goes far. A few collinear magnetic orders are tried wherever a moment survives, and the relaxation keeps the starting symmetry unless such an order lowers it. All this is at 0 K, for perfectly ordered crystals, without zero-point energy, spin–orbit coupling, a Hubbard U or long-range dispersion forces. Here r²SCAN relaxes each crystal first and searches its magnetic orders. r²SCAN0 then relaxes it again on a coarser k-mesh, and its energy is corrected to the usual mesh by the change that r²SCAN shows between the two. In HSE06, where we tested it, that leaves an error of about 2 meV per atom in an insulator, and up to 20 in a metal. Where both functionals give a crystal no moments and a gap of over 0.15 eV, and r²SCAN shows that the coarser mesh displaces its structure, that is corrected in the same way."}, "values": {"volume_Å3_per_atom": 11.99, "density_g_per_cm3": 6.94, "formation_energy_eV_per_atom": -2.604, "band_gap_eV": 2.17, "least_direct_gap_eV": 2.18, "magnetic_order": "antiferromagnetic", "net_spin_moment_μB_per_formula_unit": 0.0, "largest_atomic_spin_moment_μB": 3.75}, "structure": {"cell": {"a": 5.851, "b": 3.474, "c": 8.503, "beta": 103.76}, "sites": [["Lu", "2a", 0, 0, 0], ["Fe", "4i", 0.1954, 0, 0.6365], ["O", "4i", 0.1485, 0, 0.3832], ["O", "4i", 0.2922, 0, 0.8745]], "relaxed_in": "r²SCAN0", "starting_structure": "a calculated one from the Materials Project", "before_relaxation": {"space_group": "R-3m", "cell": {"a": 3.471, "c": 25.368}, "sites": [["Lu", "3a", 0, 0, 0], ["Fe", "6c", 0, 0, 0.2143], ["O", "6c", 0, 0, 0.1284], ["O", "6c", 0, 0, 0.293]]}}, "notes_on_the_results": {"notes": ["Relaxed LuFe₂O₄: space group C2/m, 7 atoms in the primitive cell, 11.99 Å³ per atom, 6.94 g/cm³", "The crystal began in space group R-3m with 7 atoms in the primitive cell, and lost some of that symmetry.", "Neighbours: Lu has 6 O (2 at 2.22 and 4 at 2.24 Å) [LuO₆ octahedron, angles 78 to 102°]. Fe has 5 O at 1.97 to 2.11 Å [FeO₅ trigonal bipyramid]. O1 has 4 Fe (1 at 1.98, 2 at 1.99 and 1 at 2.11 Å). O2 has 1 Fe at 1.97 Å and 3 Lu (1 at 2.22 and 2 at 2.24 Å). The shortest Fe–Fe distance is 2.84 Å, Lu–Lu 3.40 Å and Lu–Fe 3.54 Å.", "Formation energy: −2.604 eV per atom, from hcp Lu (space group P6_3/mmc, ferromagnetic in the lowest state that our search found in r²SCAN0, unlike the real metal), ferromagnetic bcc Fe (space group Im-3m) and O₂ molecules.", "Magnetism: undecided, since the states that were compared may fill their orbitals differently. The results here are for the one that ends lowest, which is antiferromagnetic, with no net moment. That doubt is from r²SCAN's search. Spins are parallel out to 3.08 Å, and opposed in all of the Fe–Fe pairs at 3.09 Å and in none at 3.39 Å. The moments within atomic spheres, whose radii are about 0.4 of each atom's shortest bond and so grow with it, are Fe ±3.75, O1 ±0.14, O2 ±0.08 μB. r²SCAN searched the magnetic orders from 11 collinear starts, and its best with opposed spins was then relaxed in r²SCAN0, as were parallel spins. In r²SCAN0 it lies 52 meV per Fe below them, give or take 70 on these k-meshes, which is too little to rank them. The order that can't be ranked against this one has a net moment. Only one of the two has a gap, so they may differ in the state of their orbitals and not just in the coupling of their spins. So that difference isn't given as the energy between orders.", "r²SCAN had relaxed the crystal to 12.04 Å³ per atom.", "Band gap (r²SCAN0): 2.17 eV, indirect. The least direct gap is 2.18 eV. That is in the zone of the magnetic cell, which is 4 times as large as the crystal's primitive cell and folds its bands. On this structure r²SCAN's gap is 0.48 eV, and its least direct gap is 0.51 eV."]}, "run_times": {"this_calculation": ["r²SCAN single point, 10 runs: from 5 s (7 atoms, 121 k-points, spin-polarised) to 26 s (7 atoms, 1,058 k-points, spin-polarised) on 4 vCPUs, summing to 2.0 min.", "r²SCAN single point, 13 runs (spin-polarised): from 4 s (14 atoms, 196 k-points, light settings) to 60 s (28 atoms, 392 k-points) on 16 vCPUs, summing to 3.4 min.", "r²SCAN relaxation, 4 runs (spin-polarised): from 14 s (7 atoms, 578 k-points, 6 steps) to 21 s (14 atoms, 240 k-points, 6 steps) on 16 vCPUs, summing to 72 s.", "r²SCAN single point, 2 runs (spin-polarised, light settings): 38 s (7 atoms, 338 k-points) and 50 s (14 atoms, 169 k-points) on 4 vCPUs.", "r²SCAN0 single point (28 atoms, 32 k-points, spin-polarised): 70 s on 32 vCPUs (AMD EPYC).", "r²SCAN0 single point (28 atoms, 30 k-points, spin-polarised): 91 s on 16 vCPUs (AMD EPYC).", "PBEsol+U single point, 4 runs (spin-polarised): from 5 s to 9 s (both of those: 7 atoms, 49 k-points) on 4 vCPUs, summing to 31 s.", "r²SCAN0 single point (28 atoms, 32 k-points, spin-polarised): 8.9 min on 32 vCPUs (AMD EPYC).", "r²SCAN0 single point, 2 runs (7 atoms, 128 k-points, spin-polarised): 58 s to 1.8 min each on 16 vCPUs (AMD EPYC).", "PBEsol+U single point (7 atoms, 49 k-points, spin-polarised): 4 s on 4 vCPUs (AMD EPYC).", "PBEsol+U search for the lowest filling of the orbitals (7 atoms, 49 k-points, spin-polarised, light settings): 47 s on 4 vCPUs (Intel Xeon).", "r²SCAN0 relaxation (28 atoms, 32 k-points, spin-polarised, 6 steps): 5.4 min on 32 vCPUs (AMD EPYC).", "r²SCAN0 relaxation (7 atoms, 128 k-points, spin-polarised, 6 steps): 5.8 min on 16 vCPUs (AMD EPYC).", "r²SCAN single point with band energies, 2 runs (28 atoms, 135 k-points, spin-polarised): 34 s (bands at 67 k-points) and 46 s (bands at 116 k-points) on 16 vCPUs (AMD EPYC).", "r²SCAN0 single point with band energies (28 atoms, 30 k-points, bands at 3 k-points, spin-polarised): 2.0 min on 16 vCPUs (AMD EPYC).", "Together these used 13 vCPU-hours."]}}